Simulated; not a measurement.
{"material": "amorphous SiO₂/largely crystalline HfO₂ with an oxide layer of 75% Ta and 25% Sn", "family": "dipole layers between amorphous silica and largely crystalline hafnia", "design": {"dopant": "Ta", "codopant": "Sn", "share": 25}, "added_cations_1e14_per_cm2": {"Sn": 1.81, "Ta": 5.44}, "method": "Learned potentials made this structure. NEP89 quenched the two films, and PET-MAD relaxed them, and then, with every mass set to 25 u, melted the middle of the stack at 5000 K, held it at 3200 K for 4.5 ps, cooled it to 1400 K in 9 ps and then to 100 K, and relaxed it. r²SCAN at 500 eV (PAW, Γ point, dipole correction) then relaxed it for up to 12 steps, towards 0.12 eV/Å. Atoms tagged 0 stayed where the potentials put them, and those tagged 2 moved as one body. The undoped stacks' and crystalline oxides' values were calculated beforehand in the DFT code, with the same PAW files. A threshold shift is the vacuum step of a blank, which is the same stack with a layer of HfO₂, less this stack's.", "check_against_measurements": "This method missed its check: for six elements, differences between mean shifts were 0.32 V off, where 0.25 was allowed and predicting no change gives 0.44. That supports a large change's direction, and not its size. The other quantities are unchecked. No measured shift was compared for Sn.", "limits": "There is no silicon channel, gate metal or fixed charge, and the layer was put at the interface by hand. The potentials have no explicit long-range electrostatics. PET-MAD's energies favour large dipoles more than r²SCAN's do, so it probably exaggerates differences between layers. The slab's free faces can set its gap. The melt's height is fixed by an assumed volume for each oxide, which the added thickness mostly repeats.", "note": "This is one small glass. Its step scatters from glass to glass by 0.6 to 1.2 V, depending on the layer, so only the mean of many is a prediction. A state's shares are as the DFT code divides it among the atoms, and another division would give other shares.", "zero_of_the_shifts": "The blank only adds HfO₂ to HfO₂, which should shift nothing, yet its vacuum step lies 0.26 ± 0.05 V from that of the stack with no layer, for an unknown cause. So the zero of these shifts is unsure by about that much, and those from the blank were mostly more negative than the measured ones. This layer's mean shift is negative from the blank and positive from the stack with no layer, so the calculation doesn't show which way it moves a threshold.", "threshold_shift_of_all_cells_V": {"mean": -0.155, "standard_error": 0.073, "cells": 118, "mean_from_the_stack_with_no_layer": 0.145}, "r2SCAN": {"vacuum_step_hafnia_less_silica_eV": -1.234, "slab_gap_eV": 3.926, "highest_filled_state_shares": {"O": 0.96, "Si": 0.0, "Hf": 0.04, "Ta": 0.0, "Sn": 0.0}, "lowest_empty_state_shares": {"O": 0.46, "Si": 0.03, "Hf": 0.03, "Ta": 0.29, "Sn": 0.19}, "threshold_shift_V": -0.315, "largest_force_left_eV_per_angstrom": 0.08, "dopants": {"Sn": {"effective_coordination_number": 4.91, "oxygen_bond_angstrom": 2.013, "share_of_its_oxygens_on_Si": 0.7, "share_of_its_oxygens_on_Hf": 0.1}, "Ta": {"effective_coordination_number": 4.4, "oxygen_bond_angstrom": 1.905, "share_of_its_oxygens_on_Si": 0.35, "share_of_its_oxygens_on_Hf": 0.46}}, "Si_O_Si_bridges": 40, "oxygens_on_one_Si": 16, "O_O_bonds": 0}, "structure_from_the_learned_potentials": {"cell_angstrom": [10.5, 10.5, 30.0], "elements": "O O Si O O O O O O O Si O O O Si Si O O Si Si O O Si Si O O Si O Si Si O Si Si Si Si Si O Si Si O Si O Si O O O O O Si O O O O O O Si O O O O O O O Si O O Si O O O O O Hf O O Hf O O O O O Hf Hf Hf O Hf O O O O Hf O O O Hf O O Hf Hf O O O O O O O Hf O O O Hf Hf Hf O O O O O O O O Hf O O O Hf Hf Hf O Hf O Hf O O Hf O O O O Hf Hf Hf O O Ta O O O O O O O O O O O Ta Sn Ta O O O O Ta Sn Ta Ta O O O O", "tags": "010111010010110100001001011111000111000000000101000011110111110111111000211212212211112222212211112211211212211121122121221121121222211211221221111111111111111111111111111", "positions_angstrom": [[8.918, 8.432, 8.511], [3.533, 9.864, 12.662], [9.775, 1.052, 7.277], [7.319, 9.637, 10.134], [9.569, 9.249, 11.15], [5.646, 0.59, 11.387], [4.837, 8.443, 8.109], [0.999, 8.553, 12.853], [6.283, 1.078, 8.725], [0.777, 1.049, 6.69], [8.619, 7.687, 14.361], [5.702, 6.305, 5.681], [1.079, 0.075, 10.876], [4.717, 6.399, 10.055], [7.134, 6.383, 6.553], [0.911, 1.42, 14.211], [3.78, 4.45, 5.426], [2.109, 9.531, 5.565], [1.842, 8.138, 6.406], [5.511, 2.351, 8.079], [9.01, 9.061, 13.643], [2.535, 3.349, 7.379], [4.111, 5.93, 6.076], [8.671, 3.247, 10.516], [6.579, 3.515, 7.856], [0.132, 0.506, 13.141], [0.463, 1.348, 10.115], [3.511, 4.993, 12.114], [10.209, 9.522, 12.62], [8.548, 8.559, 10.101], [4.159, 5.885, 7.7], [8.142, 3.76, 7.578], [2.794, 3.078, 8.948], [8.68, 4.122, 16.261], [3.287, 5.761, 10.635], [10.495, 5.457, 14.13], [8.94, 2.442, 6.978], [2.239, 0.499, 6.263], [9.228, 8.556, 6.92], [8.087, 7.658, 6.151], [5.133, 6.892, 8.544], [8.111, 5.044, 6.553], [3.501, 2.99, 6.115], [4.367, 2.756, 9.148], [4.866, 2.257, 6.605], [10.135, 2.576, 10.868], [2.849, 6.98, 5.758], [8.14, 4.437, 11.533], [3.508, 9.333, 8.438], [3.264, 0.193, 7.544], [6.653, 6.576, 8.095], [2.259, 8.384, 7.975], [8.387, 7.032, 10.762], [2.334, 7.044, 10.883], [8.378, 5.36, 17.308], [4.576, 0.592, 12.578], [0.204, 7.961, 6.463], [2.635, 4.541, 9.752], [7.693, 1.949, 10.628], [7.91, 6.629, 13.332], [5.241, 0.529, 14.064], [10.386, 1.346, 15.468], [8.663, 4.085, 9.089], [6.76, 0.668, 10.228], [3.532, 9.651, 9.98], [10.106, 5.594, 12.568], [8.593, 5.939, 11.967], [1.789, 2.034, 9.526], [3.233, 5.174, 19.074], [9.102, 10.183, 6.668], [2.8, 1.732, 5.332], [9.939, 0.973, 8.897], [10.308, 7.995, 24.241], [3.312, 10.411, 19.204], [4.365, 1.02, 16.967], [6.807, 2.747, 24.243], [1.566, 5.157, 21.007], [1.56, 4.04, 24.615], [3.308, 1.272, 22.854], [5.206, 7.93, 20.574], [10.306, 9.246, 22.657], [3.308, 2.746, 24.241], [4.905, 1.162, 19.119], [10.246, 8.955, 20.505], [10.284, 2.078, 19.173], [8.688, 6.262, 19.257], [8.558, 1.601, 24.668], [3.308, 6.523, 22.856], [6.809, 6.522, 22.855], [8.556, 9.29, 24.615], [8.558, 5.41, 23.143], [6.713, 0.03, 18.777], [10.308, 6.524, 22.852], [1.556, 1.599, 24.666], [1.585, 1.138, 19.448], [7.195, 7.938, 18.594], [3.237, 7.673, 18.982], [10.269, 3.653, 20.565], [3.308, 7.996, 24.242], [5.057, 1.6, 24.667], [1.511, 7.859, 20.742], [8.852, 2.777, 17.132], [10.307, 1.273, 22.855], [3.783, 2.054, 12.397], [10.23, 7.535, 18.943], [5.058, 6.85, 24.667], [4.814, 6.444, 19.246], [6.807, 9.245, 22.659], [10.307, 3.997, 22.661], [5.175, 10.449, 20.936], [6.914, 9.163, 20.533], [8.328, 1.653, 18.685], [6.809, 7.995, 24.242], [8.596, 10.363, 20.87], [6.557, 2.745, 18.575], [5.053, 4.041, 24.616], [8.554, 4.042, 24.617], [2.408, 1.084, 14.887], [6.808, 1.273, 22.856], [4.995, 2.601, 20.62], [8.56, 6.849, 24.668], [5.058, 0.16, 23.142], [8.329, 2.642, 20.497], [1.501, 10.359, 21.04], [3.307, 3.996, 22.657], [3.24, 3.813, 20.546], [6.67, 3.786, 20.593], [1.556, 0.16, 23.14], [4.962, 5.17, 21.009], [5.057, 5.41, 23.143], [5.057, 9.29, 24.616], [8.556, 0.161, 23.142], [6.807, 3.995, 22.659], [10.359, 5.024, 19.128], [3.316, 8.972, 20.561], [1.556, 9.29, 24.613], [5.549, 9.256, 16.464], [8.551, 5.103, 20.983], [3.308, 9.244, 22.658], [10.308, 2.746, 24.243], [1.51, 6.43, 19.244], [1.557, 5.41, 23.143], [1.556, 6.85, 24.668], [1.579, 2.63, 20.856], [6.187, 4.524, 17.282], [4.578, 3.681, 17.112], [3.097, 8.501, 15.316], [0.206, 10.083, 18.782], [8.484, 7.801, 20.739], [0.517, 9.04, 15.938], [1.609, 3.7, 16.851], [7.116, 4.048, 15.688], [3.614, 3.491, 14.854], [6.673, 5.244, 19.171], [3.174, 2.445, 18.84], [5.391, 6.193, 17.274], [2.978, 2.638, 16.663], [2.313, 8.994, 11.366], [0.119, 0.06, 16.867], [9.718, 4.356, 15.025], [8.646, 0.001, 17.177], [1.583, 5.724, 14.38], [1.192, 2.879, 13.47], [2.974, 3.519, 13.181], [4.065, 10.257, 15.449], [1.571, 7.449, 15.459], [7.192, 9.129, 17.162], [10.025, 6.919, 14.833], [1.62, 6.714, 17.068], [7.889, 8.071, 15.744], [1.691, 1.018, 17.324]]}, "structure_after_r2SCAN": {"cell_angstrom": [10.5, 10.5, 30.0], "elements": "O O Si O O O O O O O Si O O O Si Si O O Si Si O O Si Si O O Si O Si Si O Si Si Si Si Si O Si Si O Si O Si O O O O O Si O O O O O O Si O O O O O O O Si O O Si O O O O O Hf O O Hf O O O O O Hf Hf Hf O Hf O O O O Hf O O O Hf O O Hf Hf O O O O O O O Hf O O O Hf Hf Hf O O O O O O O O Hf O O O Hf Hf Hf O Hf O Hf O O Hf O O O O Hf Hf Hf O O Ta O O O O O O O O O O O Ta Sn Ta O O O O Ta Sn Ta Ta O O O O", "tags": "010111010010110100001001011111000111000000000101000011110111110111111000211212212211112222212211112211211212211121122121221121121222211211221221111111111111111111111111111", "positions_angstrom": [[8.918, 8.432, 8.511], [3.464, 9.991, 12.637], [9.775, 1.052, 7.277], [7.348, 9.698, 10.189], [9.676, 9.137, 11.026], [5.58, 0.656, 11.338], [4.837, 8.443, 8.109], [0.927, 8.686, 12.912], [6.283, 1.078, 8.725], [0.777, 1.049, 6.69], [8.347, 7.826, 14.188], [5.702, 6.305, 5.681], [1.068, 0.137, 10.89], [4.678, 6.44, 10.05], [7.134, 6.383, 6.553], [0.635, 1.647, 13.981], [3.78, 4.45, 5.426], [2.109, 9.531, 5.565], [1.842, 8.138, 6.406], [5.511, 2.351, 8.079], [8.797, 9.15, 13.404], [2.535, 3.349, 7.379], [4.111, 5.93, 6.076], [8.636, 3.28, 10.521], [6.579, 3.515, 7.856], [-0.102, 0.619, 12.984], [0.439, 1.392, 10.108], [3.425, 5.146, 12.09], [10.108, 9.588, 12.528], [8.513, 8.566, 10.069], [4.159, 5.885, 7.7], [8.142, 3.76, 7.578], [2.794, 3.078, 8.948], [8.358, 4.292, 16.044], [3.224, 5.836, 10.594], [10.287, 5.654, 14.04], [8.94, 2.442, 6.978], [2.239, 0.499, 6.263], [9.228, 8.556, 6.92], [8.087, 7.658, 6.151], [5.133, 6.892, 8.544], [8.111, 5.044, 6.553], [3.501, 2.99, 6.115], [4.367, 2.756, 9.148], [4.866, 2.257, 6.605], [10.106, 2.617, 10.845], [2.849, 6.98, 5.758], [8.046, 4.464, 11.506], [3.508, 9.333, 8.438], [3.264, 0.193, 7.544], [6.653, 6.576, 8.095], [2.259, 8.384, 7.975], [8.203, 7.062, 10.673], [2.26, 7.125, 10.814], [8.014, 5.556, 17.058], [4.461, 0.767, 12.466], [0.204, 7.961, 6.463], [2.619, 4.556, 9.748], [7.67, 1.98, 10.641], [7.667, 6.705, 13.208], [5.044, 0.861, 13.975], [10.063, 1.673, 15.187], [8.663, 4.085, 9.089], [6.744, 0.706, 10.236], [3.51, 9.657, 9.981], [9.943, 5.793, 12.462], [8.414, 6.003, 11.892], [1.766, 2.06, 9.514], [2.835, 5.478, 18.774], [9.102, 10.183, 6.668], [2.8, 1.732, 5.332], [9.939, 0.973, 8.897], [9.901, 8.316, 23.951], [2.917, 10.716, 18.958], [4.012, 1.264, 16.764], [6.4, 3.068, 23.953], [1.163, 5.466, 20.72], [1.153, 4.362, 24.325], [2.9, 1.593, 22.564], [4.824, 8.228, 20.248], [9.899, 9.568, 22.367], [2.9, 3.067, 23.951], [4.536, 1.449, 18.865], [9.855, 9.265, 20.223], [9.903, 2.383, 18.964], [8.299, 6.552, 18.981], [8.151, 1.922, 24.378], [2.9, 6.844, 22.566], [6.402, 6.843, 22.565], [8.149, 9.611, 24.325], [8.151, 5.731, 22.853], [6.319, 0.258, 18.505], [9.901, 6.846, 22.562], [1.149, 1.92, 24.376], [1.192, 1.441, 19.196], [6.83, 8.178, 18.318], [2.858, 7.977, 18.704], [9.892, 3.971, 20.295], [2.901, 8.317, 23.952], [4.65, 1.921, 24.377], [1.118, 8.169, 20.456], [8.509, 2.964, 16.938], [9.9, 1.594, 22.565], [3.607, 2.164, 12.158], [9.822, 7.842, 18.678], [4.651, 7.171, 24.377], [4.423, 6.729, 18.915], [6.4, 9.566, 22.369], [9.9, 4.318, 22.371], [4.788, 10.754, 20.661], [6.517, 9.432, 20.249], [7.962, 1.868, 18.535], [6.402, 8.316, 23.952], [8.196, 10.705, 20.512], [6.216, 2.978, 18.361], [4.646, 4.362, 24.326], [8.147, 4.363, 24.327], [2.119, 1.313, 14.664], [6.401, 1.594, 22.566], [4.588, 2.913, 20.357], [8.153, 7.17, 24.378], [4.65, 0.481, 22.852], [7.951, 2.964, 20.272], [1.086, 10.658, 20.766], [2.9, 4.317, 22.367], [2.846, 4.129, 20.264], [6.27, 4.078, 20.312], [1.149, 0.481, 22.85], [4.564, 5.49, 20.707], [4.65, 5.731, 22.853], [4.65, 9.611, 24.326], [8.149, 0.482, 22.852], [6.4, 4.316, 22.369], [9.977, 5.325, 18.841], [2.928, 9.264, 20.278], [1.148, 9.612, 24.323], [5.221, 9.496, 16.184], [8.153, 5.426, 20.697], [2.9, 9.566, 22.368], [9.9, 3.067, 23.953], [1.115, 6.746, 18.964], [1.15, 5.732, 22.853], [1.149, 7.171, 24.378], [1.204, 2.938, 20.6], [5.862, 4.786, 17.001], [4.243, 3.94, 16.95], [2.823, 8.777, 15.163], [-0.193, 10.402, 18.51], [8.094, 8.119, 20.485], [0.199, 9.37, 15.679], [1.292, 3.997, 16.478], [6.808, 4.229, 15.429], [3.438, 3.621, 14.66], [6.284, 5.524, 18.88], [2.783, 2.743, 18.585], [5.049, 6.45, 16.945], [2.642, 2.901, 16.457], [2.258, 9.053, 11.364], [-0.265, 0.382, 16.59], [9.447, 4.544, 14.856], [8.271, 0.252, 16.887], [1.358, 5.977, 14.261], [0.971, 3.082, 13.225], [2.802, 3.617, 12.999], [3.76, 10.528, 15.224], [1.283, 7.761, 15.216], [6.852, 9.381, 16.897], [9.744, 7.104, 14.716], [1.239, 7.055, 16.845], [7.555, 8.283, 15.503], [1.308, 1.338, 17.082]]}, "run_times": ["melt and quench of 2 cells with the learned potential PET-MAD, 64 runs (171 atoms): 2,475 to 5,397 s each on 4 vCPUs (AMD EPYC, Intel Xeon).", "r²SCAN relaxation, 128 runs (171 atoms): 139 to 2,448 s each on 16 vCPUs (AMD EPYC, Intel Xeon).", "HSE06 single point, 4 runs (171 atoms): 484 to 1,053 s each on 16 vCPUs (AMD EPYC, Intel Xeon)."]}